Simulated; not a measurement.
{"film": "amorphous In–Ga oxide (In:Ga = 1:2)", "defect": "one H in an oxygen vacancy", "method": "Plane-wave PAW DFT in VASP 6.6.1, with the potentials In_d, Ga_d_GW, Zn, O and H, at 450 eV, in a periodic amorphous cell of about 72 metal atoms, made self-consistent at the one k-point (¼, ¼, ¼). Each run begins with a rough one in PBEsol, which in a charged cell gives a BRMIX warning, as it starts from neutral atoms. Every run is a single point at a structure that r²SCAN relaxed in our DFT code, in a cell that a learned potential had quenched. A defect's structure is a minimum from a search about one site. It needn't be the lowest there, nor its charge the stable one. The cell has one defect for about 100 O, and a uniform background cancels any charge. Its O are matched to the perfect film's by the least movement, which also names any vacant site, and a distance from the defect is from the nearest of that site and its H. r²SCAN and LAK are meta-GGAs, and HSE06 is a screened hybrid. A shift is a core electron's binding energy, as XPS sees it, less its element's mean in the perfect cell. An initial-state shift has no hole, and is that of the depth of r²SCAN's 1s level, for the metals too. A shift with the hole comes from the cost in total energy of taking an electron from one atom's O 1s, In 3d, Ga 2p or Zn 2p shell and out of the cell, while the valence electrons relax, without spin, and the atoms and the other core electrons are held. That cost less the 1s level's depth is set against its mean over eight O, or two atoms of that metal, drawn at random from the perfect cell, and the difference is added to the initial-state shift. A defect's cell is aligned with the perfect one on the levels of the half of the atoms that lie furthest from the defect. The atoms described are any hydroxyl's O, the nearest metal to any H on metal and, where electrons are trapped, the nearby metal or pair of metals whose spheres gain most s electrons in r²SCAN. Beside an H, those must also match the metals that hold the electrons in our DFT code. If that leaves no O or no metal, the most changed one is added, which is that within 4 Å whose 1s level the defect moves most, up or down. In, Ga and Zn count as bonded to O within 2.65, 2.35 and 2.5 Å, and to H within 2.45, 2.2 and 2.25, and H to O within 1.3.", "film's_making": "The film is modelled by 8 cubic, periodic and stoichiometric cells of 180 atoms, with no surface and no hydrogen of their own. A learned potential cooled each from a melt, at 10 K/ps from 1,900 to 700 K, at no pressure. r²SCAN relaxed the cells to zero pressure, though a cube keeps a shear stress of about 1 GPa, and aged them: it put a vacancy (neutral, and +2) or a proton at each O, or a hydride beside each metal atom, relaxed, undid that and relaxed again, and kept any form that was over 0.04 eV lower with no O–O or metal–metal bond. A wider search can still find lower ones. A sputtered or ALD film isn't made so, and its structure may differ.", "known_errors": "An initial-state shift can have the wrong sign beside a defect: in our first 450 or so defects, r²SCAN's hole added 0.4 to 1.0 eV at a hydroxyl, and took 0.3 to 1.0 eV from a metal with trapped electrons, 0.2 ± 0.1 from a hydride's metal and 0.1 ± 0.2 from an O beside a vacancy. Beside a charged defect that was alone, with no free carriers, the shifts would be roughly 0.2 eV higher for each positive charge and lower for each negative one, which can be 100% of them, and that isn't added. The few drawn atoms leave the zero of the shifts with a hole unsure by about 0.04 eV, or 8% of a shift of 0.5 eV. In five defects' cells, a cutoff of 600 eV or four k-points moved r²SCAN's shifts by at most 0.01 eV, or 2% of their mean size. Between gases, such shifts were within about 5% of those of PySCF with all electrons, though each metal had only two or three gases. No larger cell was tried, and no second code has repeated a film.", "lab_check": "Against hydroxyls' measured O 1s shifts in eight crystalline hydroxides and oxyhydroxides, r²SCAN's were 14% (0.16 eV) off on average, mostly too small, which passes our bar of 25%. LAK's and HSE06's were 12% off. In amorphous InGaZnO₄, ZnGa₂O₄ and ZnAl₂O₄, seven separations of O 1s from a metal's line, less the same in that metal's own oxide, were 92% (0.23 eV) off in r²SCAN, which misses that bar, though the sources themselves scatter by 0.1 to 0.3 eV. The shifts of metal–metal bonds in GaSe and InSe had the right sign and were 33% too small, but are too few for a test. No shift at a vacancy or a hydride was checked.", "series": "XPS shifts: single H atoms in oxygen vacancies in amorphous In–Ga oxide (In:Ga = 1:2)", "cell": {"name": "cell 3, site 164", "atoms_with_no_defect": "In24 Ga48 O108", "side_Å": 12.97, "film's_density_g/cm³": 5.82}, "charge": "+1", "hydrogen_is": "H on metal", "metals_about_the_vacant_site_in_the_perfect_film": "InGa2", "atoms_within_4_Å_of_the_defect_or_described_below,_by_their_numbers_in_this_cell,_xyz_in_Å": "the vacant site: -0.41 0.34 -0.08; H 179: 0.00 0.00 0.00; Ga 49: 0.85 0.73 1.31; In 1: 0.68 -1.00 -1.61; O 122: 0.36 2.41 0.70; O 82: -0.15 -0.46 2.47; Ga 69: -0.96 2.75 -0.58; O 129: 2.25 0.32 -1.29; O 98: 2.38 -0.64 1.19; O 107: -1.19 -1.95 -1.52; Ga 60: -1.98 -1.02 1.85; O 145: -2.54 0.85 1.89; O 93: 0.94 -2.80 -0.13; O 171: -2.72 2.10 -0.84; In 11: 0.99 -2.32 1.95; O 104: -0.23 -0.10 -3.30; Ga 68: -0.95 -3.16 -0.21; O 125: -1.08 -2.73 1.58; O 115: -0.28 2.86 -2.27; O 162: -3.22 -1.63 0.55; Ga 38: -3.69 1.68 0.71; Ga 35: 3.65 -0.30 -0.26; O 128: 1.90 1.14 3.02; Ga 71: -0.25 1.66 -3.67", "atoms": [{"line": "O 1s of atom 122", "is": "the most changed O within 4 Å", "neighbours_(and_how_many_O_each_metal_has)": "Ga at 1.85 Å (4 O), Ga at 1.87 Å (4 O), In at 2.28 Å (6 O)", "from_the_defect_Å": 2.34, "in_the_perfect_film": "Ga at 1.85 Å (5 O), Ga at 1.94 Å (5 O), In at 2.14 Å (6 O)", "moved_from_there_Å": 0.35, "initial-state_shift_in_r²SCAN_eV": 0.08, "of_which_the_change_from_the_perfect_film_eV": 0.62, "shift_with_the_hole_eV": {"r²SCAN": 0.05, "LAK": 0.09, "HSE06": 0.05}}, {"line": "Ga 2p of atom 49", "is": "the nearest metal to an H on metal", "neighbours": "O at 1.85, 1.94, 2.05 and 2.05 Å; H at 1.72 Å; nearest metal Ga at 2.96 Å", "from_the_defect_Å": 1.72, "in_the_perfect_film": "O at 1.85, 1.94, 1.94, 2.03 and 2.11 Å; nearest metal Ga at 2.86 Å", "moved_from_there_Å": 0.05, "initial-state_shift_in_r²SCAN_eV": 0.39, "of_which_the_change_from_the_perfect_film_eV": 0.37, "shift_with_the_hole_eV": {"r²SCAN": 0.24, "LAK": 0.25, "HSE06": 0.25}}], "other_atoms_within_4_Å": {"columns": "the atom (and its neighbours), its distance from the defect in Å, its initial-state shift in r²SCAN, and the change in that from the perfect film, in eV", "rows": ["In 1 (5 O and 1 H, was 6 O) 2.01 -0.34 0.31", "O 82 (InGa3) 2.52 0.22 0.16", "Ga 69 (4 O, was 5 O) 2.52 0.40 0.54", "O 129 (In2Ga) 2.62 -0.23 0.08", "O 98 (InGa3) 2.74 0.53 -0.05", "O 107 (In2Ga) 2.75 -0.46 0.22", "Ga 60 (5 O) 2.84 -0.26 0.06", "O 145 (InGa2) 2.94 0.45 0.13", "O 93 (In3Ga) 2.95 -0.17 0.04", "O 171 (Ga3) 3.00 0.83 0.49", "In 11 (6 O) 3.19 0.02 0.04", "O 104 (In2Ga) 3.26 -0.37 0.11", "Ga 68 (4 O) 3.30 -0.21 0.05", "O 125 (InGa2) 3.33 -0.44 0.06", "O 115 (InGa2) 3.34 0.08 0.32", "O 162 (In2Ga) 3.49 -0.77 0.03", "Ga 38 (4 O) 3.63 0.34 0.16", "Ga 35 (5 O) 3.68 -0.23 -0.02", "O 128 (InGa3) 3.75 0.24 0.12", "Ga 71 (4 O) 3.83 0.04 0.10"]}, "initial-state_shifts_in_r²SCAN_of_the_cell's_107_O": {"mean_change_from_the_perfect_film_of_the_13_within_4_Å_eV": 0.18, "greatest_eV": {"here": 1.08, "at_the_same_sites_in_the_perfect_film": 1.06}, "number_over_+0.8_eV": {"here": 3, "at_the_same_sites_in_the_perfect_film": 1}}, "rough_addition_to_the_shifts_beside_the_defect_if_it_were_alone,_with_no_background_or_free_carriers,_as_a_point_charge_in_the_film's_calculated_static_permittivity_eV": 0.2, "mean_seconds_for_one_hole_on_16_vCPUs,_with_the_last_two_starting_from_r²SCAN's_orbitals": {"the start in PBEsol": 219, "r²SCAN": 311, "LAK": 357, "HSE06": 2370}, "run_times": ["r²SCAN ground state, with core levels and field gradients, in VASP, 2 runs (180 atoms): 604 to 1,068 s each on 16 vCPUs (Intel Xeon).", "single points with a core hole in r²SCAN, then LAK, then HSE06, in VASP, 2 runs (180 atoms): 2,314 to 4,203 s each on 16 vCPUs (AMD EPYC).", "LAK ground state, with core levels and field gradients, in VASP (180 atoms): 897 s on 16 vCPUs (AMD EPYC).", "HSE06 ground state, with core levels and field gradients, in VASP (180 atoms): 4,263 s on 16 vCPUs (Intel Xeon)."]}